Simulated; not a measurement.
{"formula": "BaMgAgGa2", "space_group": "Imm2", "property": "relaxed structure and formation energy", "method": {"name": "r²SCAN", "program": "dft", "known_error": "On alloys and other crystals with few anions or none in our tests, it missed measured formation enthalpies by 0.05 eV per atom and volumes by 1.5% on average. Its competing phases and elements may have used any of our builds. Put on one zero, their energies agreed within 0.13 meV per atom in nine of ten, but about one magnetic run in fifty ended in another state."}, "notes": ["A learned potential took the relaxation's first steps, and DFT finished it. No distortion of lower symmetry was looked for, except any that an order of spins or orbitals brings, so the crystal may be unstable against one.", "The hull is built from a list of measured and predicted phases of these elements, in the same method. Most of those were relaxed by a learned potential and then loosely by DFT, which in a few left the potential's cell as it was.", "In our tests the cohesive energies of 22 transition metals missed by 0.4 eV per atom on average, and a compound carries its elements' errors in proportion.", "The states at the Fermi level are averaged over about 0.1 eV.", "A label such as Ga1 counts that element's sites, in the structure's order.", "The formation energy is relative to bcc Ba, hcp Mg, fcc Ag and α-Ga.", "Our list of phases has no other structure of this formula, so none was compared."], "values": {"formation_energy_eV_per_atom": -0.364, "energy_above_hull_meV_per_atom": 66, "cohesive_energy_eV_per_atom": 2.82, "band_gap_eV": 0.0, "states_at_fermi_level_per_eV_per_atom": 0.5, "unenhanced_sommerfeld_coefficient_mJ_per_K2_per_mol_of_atoms": 1.17, "density_g_per_cm3": 5.63, "volume_Å3_per_atom": 24.13, "magnetic_order": "none", "dimensions_of_bonding": 3, "is_polar": true, "nearest_neighbours_Å": {"Ga–Ga": 2.69, "Mg–Ga": 2.75, "Mg–Ag": 2.76, "Ba–Ag": 3.49}, "neighbours": {"Ba": "4 Ag at 3.49 Å, 8 Ga (4 at 3.50 and 4 at 3.71 Å) and 4 Mg (2 at 3.62 and 2 at 3.79 Å)", "Mg": "6 Ga (2 at 2.75 and 4 at 3.21 Å), 2 Ag at 2.76 Å and 4 Ba (2 at 3.62 and 2 at 3.79 Å) [distorted cuboctahedron]", "Ag": "2 Mg at 2.76 Å, 3 Ga (1 at 2.76 and 2 at 2.81 Å) and 4 Ba at 3.49 Å", "Ga1": "2 Ga at 2.69 Å, 2 Mg at 2.75 Å, 1 Ag at 2.76 Å and 4 Ba at 3.50 Å", "Ga2": "2 Ga at 2.69 Å, 2 Ag at 2.81 Å, 4 Mg at 3.21 Å and 4 Ba at 3.71 Å [distorted cuboctahedron]"}, "lowest_mixture_of_other_formulas": [{"formula": "BaGa2", "space_group": "P6/mmm", "share_of_atoms": 0.6, "formation_energy_eV_per_atom": -0.577, "structure_is_from": "the Materials Project"}, {"formula": "MgAg", "space_group": "Pm-3m", "share_of_atoms": 0.4, "formation_energy_eV_per_atom": -0.211, "structure_is_from": "the Materials Project"}], "energy_above_that_mixture_meV_per_atom": 66}, "structure": {"cell": {"a": 4.444, "b": 4.63, "c": 11.729}, "sites": [["Ba", "2a", 0, 0, 0], ["Mg", "2b", 0, 0.5, 0.2559], ["Ag", "2a", 0, 0, 0.617], ["Ga", "2a", 0, 0, 0.3818], ["Ga", "2b", 0, 0.5, 0.7532]], "relaxed_in": "r²SCAN", "before_relaxation": {"source": "a calculated one from the Alexandria database", "space_group": "Imm2", "cell": {"a": 4.521, "b": 4.657, "c": 11.761}, "sites": [["Ba", "2a", 0, 0, 0], ["Mg", "2b", 0, 0.5, 0.2569], ["Ag", "2a", 0, 0, 0.6197], ["Ga", "2a", 0, 0, 0.386], ["Ga", "2b", 0, 0.5, 0.7558]]}}, "notes_on_the_results": {"notes": ["No moments survive from a start with parallel spins."]}, "run_times": {"relaxation_and_ground_state": ["The learned potential PET-MAD, first guess at the structure, which DFT may not use (5 atoms): 13 s on 4 vCPUs (AMD EPYC).", "r²SCAN single point, 4 runs (5 atoms): from 10 s (256 k-points, light settings) to 21 s (864 k-points) on 4 vCPUs (AMD EPYC), summing to 59 s.", "r²SCAN relaxation (5 atoms, 320 k-points, 6 steps): 22 s on 4 vCPUs (AMD EPYC).", "r²SCAN relaxation (5 atoms, 864 k-points, 5 steps): 14 s on 16 vCPUs (AMD EPYC).", "r²SCAN single point with band energies (5 atoms, 432 k-points, bands at 258 k-points): 31 s on 4 vCPUs (AMD EPYC).", "Together these used 12 vCPU-minutes."]}}